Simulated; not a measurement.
{"formula": "Nb4Ga2CN", "space_group": "P-3m1", "property": "electric field gradients and quadrupole couplings", "method": {"name": "r²SCAN", "program": "dft", "known_error": "In our tests on 74 crystals, 83 quadrupole couplings of various elements lay typically 10% from the measured ones, and within 25% four times in five, though small ones can be far off."}, "notes": ["The gradients are for atoms at rest. Vzz is the tensor's principal value of largest size. A coupling is the size of eQVzz/h, for the isotope's tabulated quadrupole moment Q (Stone, IAEA, INDC(NDS)-0833, 2021). A site's number counts its element's sites in the structure's order.", "At Nb1, Nb2, C and N, a coarser mesh of k-points may change the gradient by up to a quarter, or by 0.04 × 10²¹ V/m² where it is small."], "values": {"sites": {"Nb1": {"Vzz_1e21_V_per_m2": 4.7, "asymmetry": 0.0, "isotope": "93Nb", "quadrupole_coupling_size_MHz": 36.3, "highest_NQR_line_MHz": 6.06}, "Nb2": {"Vzz_1e21_V_per_m2": 3.18, "asymmetry": 0.0, "isotope": "93Nb", "quadrupole_coupling_size_MHz": 24.6, "highest_NQR_line_MHz": 4.1}, "Ga": {"Vzz_1e21_V_per_m2": -13.8, "asymmetry": 0.0, "Vzz_axis": "along c", "isotope": "69Ga", "quadrupole_coupling_size_MHz": 56.9, "highest_NQR_line_MHz": 28.5}, "C": {"Vzz_1e21_V_per_m2": 0.28, "asymmetry": 0.0}, "N": {"Vzz_1e21_V_per_m2": -0.57, "asymmetry": 0.0, "isotope": "14N", "quadrupole_coupling_size_MHz": 0.28, "highest_NQR_line_MHz": 0.21}}}, "structure": {"cell": {"a": 3.056, "c": 13.979}, "sites": [["Nb", "2d", "1/3", "2/3", 0.0901], ["Nb", "2d", "1/3", "2/3", 0.4046], ["Ga", "2d", "1/3", "2/3", 0.7516], ["C", "1a", 0, 0, 0], ["N", "1b", 0, 0, 0.5]], "relaxed_in": "r²SCAN", "starting_structure": "a calculated one from the Open Quantum Materials Database"}, "ground_state": {"method": "r²SCAN", "program": "dft", "energy_above_hull_meV_per_atom": 58, "magnetic_order": "none"}, "notes_on_the_results": {"notes": ["By Löwdin's projections, Ga's p orbital along the axis of Vzz holds 0.98 electrons, and the two across it 0.63 each on average. These counts move charge from anions to cations, so they compare only between sites with like neighbours, and to about 0.03 electron. In our tests such counts followed large changes of a gradient, but not always those of about 10%."]}, "run_times": {"this_property": ["r²SCAN single point with electric field gradients (8 atoms, 4,374 k-points): 15 s on 16 vCPUs (AMD EPYC).", "r²SCAN single point with electric field gradients (8 atoms, 1,764 k-points): 23 s on 4 vCPUs (AMD EPYC).", "r²SCAN single point (8 atoms, 972 k-points): 19 s on 4 vCPUs (AMD EPYC).", "Together these used 6.8 vCPU-minutes."]}}